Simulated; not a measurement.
{"material": "amorphous Ti₆₁Y₂₃Mg₁₆ oxide", "family": "amorphous high-κ oxides", "design": {"base": "Ti", "second": "Y", "second_percent": 23, "third": "Mg", "third_percent": 16, "fourth": null, "fourth_percent": 0, "nitrogen": 0}, "nominal_atomic_percent": {"Mg": 5.87, "O": 63.3, "Ti": 22.39, "Y": 8.44}, "method": "One cell of this glass, which learned potentials quenched from the melt and DFT then relaxed. One cell's values scatter about the glass's. Springs kept the hot anions from pairing. So fast a quench leaves more disorder than a real glass has, and the composition may really crystallise or unmix. VASP then calculated the cells in r²SCAN+rVV10 at one k-point, without spin. A cell counts as relaxed if no force is over 0.15 eV/Å. A learned potential proposes how the ions follow a strain or a field, and directions in which it slides are pinned. That can leave one cell's modulus a fifth too high. The moduli are Voigt's averages, an upper bound. Neighbours are counted within 1.32 times the cation's usual distance to its three nearest anions, and their means are over the cations. The mean bond length averages each kind of bond's median. The formation energy is from the elements' crystals and molecules, whose runs had their own cutoff and k-meshes, with no correction. The electrons' responses are plain r²SCAN's. The spectrum is of independent electrons on a finer mesh, with the empty bands raised by HSE06's shift. Tauc's line is fitted where α is 30,000 to 200,000 per cm, and no gap is given where it ends well below the cells' lowest transitions. The index is at 633 nm, from ε∞ in a finite field, with that spectrum's dispersion.", "check_against_measurements": {"summary": "Against measurements on dense films and bulk glasses of oxides and oxynitrides, this method's mean error, and its root-mean-square error in a change, were: density 1% low and 5% (45 cases); Young's modulus 18% low and 21% (29 cases); index 1% high and 3% (34 cases); dielectric constant κ 3% low and 37% (76 cases); Tauc gap 13% low and 23% (31 cases, and 1 with no value). Over amorphous materials of all sorts, they were 1% high and 2% for 50 bond lengths, and 1% high and 13% for 53 coordination numbers. No formation energy or thermal conductivity was compared.", "properties": {"density": {"bar": "met", "least_change_taken_as_resolved": "12%"}, "Young's modulus": {"bar": "missed, with an error in a change of 21% (23% among films), against a bar of 11% and 64% for predicting no change", "least_change_taken_as_resolved": "26%"}, "refractive index": {"bar": "missed, with an error in a change of 4.1% among films, against a bar of 3.5% and 19% for predicting no change", "least_change_taken_as_resolved": "7%"}, "dielectric constant κ": {"bar": "missed, with an error in a change of 37% (45% among films), against a bar of 15% and 90% for predicting no change", "least_change_taken_as_resolved": "57%"}, "Tauc gap": {"bar": "missed, with an error in a change of 23%, against a bar of 9% and 39% for predicting no change", "least_change_taken_as_resolved": "26%"}, "mean bond length": {"bar": "missed, with an error in a change of 2.7% among films, against a bar of 2% and 22% for predicting no change", "least_change_taken_as_resolved": "4%"}, "mean coordination number": {"bar": "missed, with an error in a change of 13% (15% among films), against a bar of 10% and 69% for predicting no change", "least_change_taken_as_resolved": "17%"}}}, "atoms_in_the_cell": {"Mg": 6, "O": 62, "Ti": 22, "Y": 8}, "density_g_per_cm3": 4.133, "youngs_modulus_gpa": 120.244, "mean_coordination": 5.806, "mean_bond_length_angstrom": 2.052, "formation_energy_ev_per_atom": -3.403, "static_dielectric_constant": 23.25, "refractive_index": 2.185, "tauc_gap_ev": 4.141, "bulk_modulus_gpa": 105.655, "shear_modulus_gpa": 45.883, "electronic_dielectric_constant": 4.543, "hse06_gap_between_levels_at_gamma_ev": 4.273, "failures": [], "structure_from_the_learned_potential": {"cubic_cell_side_angstrom": 10.541, "positions_angstrom": {"Mg": [[5.626, 9.891, 5.729], [4.791, 8.572, 1.862], [8.644, 0.033, 5.395], [5.18, 1.238, 0.281], [0.51, 8.857, 8.016], [7.365, 6.47, 0.655]], "O": [[8.204, 6.734, 6.916], [7.846, 5.838, 2.459], [6.11, 5.498, 5.908], [5.7, 0.437, 4.15], [4.527, 0.6, 7.129], [5.643, 4.649, 3.348], [5.735, 7.693, 0.41], [10.136, 4.035, 7.1], [7.138, 8.645, 5.382], [10.001, 1.377, 6.112], [4.792, 5.765, 8.573], [8.313, 0.154, 1.076], [9.482, 9.141, 6.648], [7.184, 0.072, 6.831], [2.251, 0.078, 3.654], [9.327, 3.572, 9.801], [10.206, 4.764, 2.88], [5.741, 10.393, 9.401], [2.355, 1.284, 6.163], [0.208, 1.843, 3.659], [7.402, 4.447, 8.145], [8.687, 2.84, 1.928], [7.415, 6.619, 9.294], [5.817, 2.705, 6.751], [5.901, 2.334, 1.977], [1.665, 2.016, 9.41], [3.029, 6.399, 0.161], [1.322, 4.513, 0.996], [0.436, 7.945, 9.808], [3.328, 6.166, 5.89], [1.618, 7.96, 4.259], [4.69, 7.199, 3.308], [3.17, 3.77, 7.63], [2.778, 9.028, 1.568], [1.234, 3.95, 4.903], [3.691, 3.868, 10.51], [10.419, 10.414, 9.314], [5.733, 2.462, 9.418], [2.561, 5.755, 3.298], [3.903, 8.878, 5.653], [1.422, 5.475, 8.941], [6.809, 8.712, 2.832], [3.214, 1.252, 0.83], [5.251, 10.44, 1.663], [0.387, 2.222, 1.098], [7.982, 1.766, 8.656], [0.447, 7.046, 6.775], [2.564, 9.4, 8.465], [7.52, 3.43, 4.41], [4.18, 2.972, 4.915], [10.365, 9.794, 4.212], [8.829, 7.976, 1.168], [0.254, 10.091, 1.491], [5.974, 8.078, 7.764], [0.763, 7.313, 1.901], [1.268, 9.622, 6.226], [2.911, 3.258, 2.463], [6.837, 4.421, 0.586], [8.105, 9.059, 9.183], [9.797, 5.758, 0.386], [8.342, 0.778, 3.57], [9.424, 7.21, 4.15]], "Ti": [[2.983, 9.994, 6.83], [6.309, 8.62, 9.503], [1.545, 4.32, 3.166], [3.87, 2.403, 6.622], [6.789, 10.444, 2.719], [7.818, 8.485, 7.052], [5.921, 3.831, 5.204], [9.603, 1.135, 2.259], [6.328, 1.132, 8.037], [6.405, 6.059, 7.823], [1.42, 9.154, 2.705], [10.013, 3.906, 0.998], [2.182, 2.737, 0.445], [9.284, 9.43, 0.107], [9.582, 6.648, 2.377], [0.037, 8.129, 5.334], [1.135, 6.543, 0.199], [0.917, 0.626, 4.954], [6.979, 3.688, 2.359], [3.283, 5.089, 9.261], [7.311, 3.365, 9.557], [3.343, 7.283, 4.611]], "Y": [[9.649, 3.306, 5.029], [4.09, 5.213, 1.863], [1.885, 10.297, 10.332], [9.448, 5.62, 8.519], [10.183, 1.947, 8.337], [4.007, 1.377, 3.081], [6.85, 6.861, 4.129], [1.602, 5.108, 6.677]]}}, "structure_relaxed_by_dft": {"cubic_cell_side_angstrom": 10.526, "positions_angstrom": {"Mg": [[5.616, 9.903, 5.722], [4.79, 8.564, 1.875], [8.644, 0.019, 5.386], [5.179, 1.237, 0.28], [0.515, 8.843, 8.003], [7.357, 6.447, 0.646]], "O": [[8.165, 6.731, 6.891], [7.822, 5.824, 2.459], [6.084, 5.493, 5.899], [5.692, 0.457, 4.146], [4.526, 0.597, 7.124], [5.624, 4.641, 3.344], [5.714, 7.651, 0.429], [10.118, 4.024, 7.081], [7.114, 8.654, 5.38], [9.992, 1.366, 6.103], [4.79, 5.762, 8.578], [8.318, 0.162, 1.064], [9.465, 9.116, 6.648], [7.181, 0.085, 6.823], [2.247, 0.063, 3.645], [9.32, 3.579, 9.773], [10.194, 4.75, 2.869], [5.738, 10.361, 9.397], [2.356, 1.268, 6.155], [0.215, 1.816, 3.653], [7.386, 4.449, 8.13], [8.678, 2.833, 1.929], [7.404, 6.635, 9.275], [5.809, 2.699, 6.729], [5.883, 2.352, 1.951], [1.671, 2.016, 9.391], [3.011, 6.4, 0.157], [1.315, 4.506, 0.969], [0.386, 7.924, 9.786], [3.328, 6.164, 5.9], [1.617, 7.934, 4.258], [4.704, 7.19, 3.317], [3.165, 3.77, 7.618], [2.786, 9.005, 1.567], [1.232, 3.952, 4.882], [3.692, 3.872, 10.493], [10.407, 10.398, 9.304], [5.718, 2.463, 9.395], [2.574, 5.762, 3.28], [3.902, 8.874, 5.635], [1.401, 5.468, 8.929], [6.814, 8.705, 2.833], [3.219, 1.254, 0.83], [5.253, 10.43, 1.665], [0.388, 2.208, 1.095], [7.971, 1.757, 8.666], [0.421, 7.014, 6.788], [2.552, 9.387, 8.468], [7.51, 3.44, 4.391], [4.165, 2.965, 4.905], [10.345, 9.759, 4.228], [8.807, 7.954, 1.158], [0.262, 10.07, 1.499], [5.946, 8.065, 7.756], [0.755, 7.296, 1.897], [1.273, 9.587, 6.225], [2.907, 3.268, 2.445], [6.845, 4.419, 0.575], [8.082, 9.062, 9.175], [9.773, 5.742, 0.398], [8.336, 0.773, 3.569], [9.407, 7.196, 4.146]], "Ti": [[2.982, 9.971, 6.829], [6.289, 8.572, 9.501], [1.549, 4.33, 3.152], [3.868, 2.399, 6.614], [6.785, 10.435, 2.727], [7.795, 8.491, 7.052], [5.906, 3.823, 5.189], [9.593, 1.126, 2.239], [6.31, 1.117, 8.047], [6.387, 6.049, 7.79], [1.419, 9.124, 2.694], [9.99, 3.892, 0.99], [2.187, 2.743, 0.44], [9.272, 9.411, 0.081], [9.553, 6.64, 2.362], [0.039, 8.102, 5.33], [1.126, 6.527, 0.19], [0.927, 0.611, 4.954], [6.971, 3.697, 2.361], [3.274, 5.09, 9.244], [7.306, 3.362, 9.536], [3.345, 7.273, 4.608]], "Y": [[9.635, 3.285, 5.007], [4.105, 5.221, 1.845], [1.886, 10.298, 10.334], [9.439, 5.637, 8.491], [10.169, 1.954, 8.318], [3.995, 1.374, 3.068], [6.854, 6.862, 4.145], [1.597, 5.091, 6.667]]}}, "run_times": ["melt and quench on the learned potential PET-MAD-S 1.6 (with VASP's single points, to correct its pressure), 6 runs (98 to 101 atoms): 4,750 to 10,537 s each on 4 vCPUs (AMD EPYC).", "r²SCAN+rVV10 relaxation in VASP, 6 runs (98 to 101 atoms): 298 to 698 s each on 16 vCPUs (AMD EPYC, Intel Xeon).", "r²SCAN response to a field in VASP, 4 runs (98 to 101 atoms): 1,257 to 1,843 s each on 16 vCPUs (AMD EPYC).", "r²SCAN+rVV10 force constants in VASP, 4 runs (98 to 101 atoms): 631 to 733 s each on 16 vCPUs (AMD EPYC, Intel Xeon).", "r²SCAN+rVV10 elastic constants in VASP, 6 runs (98 to 101 atoms): 900 to 1,466 s each on 16 vCPUs (AMD EPYC, Intel Xeon).", "HSE06 levels in VASP, 4 runs (98 to 101 atoms): 220 to 395 s each on 16 vCPUs (AMD EPYC, Intel Xeon).", "r²SCAN optical spectrum in VASP, 4 runs (98 to 101 atoms): 773 to 1,111 s each on 16 vCPUs (AMD EPYC)."]}